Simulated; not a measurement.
{"formula": "Bi2O2(SeO3)", "space_group": "Aem2", "property": "point defect", "of": {"defect": "La on Bi's site", "site": ["Bi", "8d", 0.1113, 0.0851, 0.4653]}, "method": {"name": "r²SCAN+rVV10 supercell at one k-point, searched from several starting structures in PBEsol, relaxed in VASP, given its energies by single points in our DFT code, corrected for its size, and set against HSE06's band edges", "program": "VASP 6.6.1 for the supercells' structures, with our DFT code for their energies, our DFT code for the band edges and the permittivity, and pydefect 0.10.1 for the correction", "known_error": "This sort of defect wasn't checked systematically, but donors' levels deeper than 0.1 eV were 0.4 eV from measured ones on average, and anion vacancies' 0.6 eV; formation energies were 0.5 eV off for Schottky and Frenkel pairs, nearly all in halides, and a like calculation of neutral oxygen vacancies was 0.8 eV off. All those tests but the oxygen vacancies' had VASP's energies for the supercells, and not our DFT code's. The cells weren't relaxed again in our DFT code, which would usually change the energies only slightly."}, "notes": ["Charges from +4 to −2 were calculated, in a supercell of 96 atoms whose images lie 11.3 Å apart. There, at one mean-value k-point, away from Γ, VASP relaxed 22 defect structures with PBEsol, and then, with r²SCAN+rVV10, the best at each charge that the defect held. A relaxation stops, often at its first step in the second functional, once it is predicted to gain under 4 meV more in the first or 8 meV in the second, and that gain is counted. One that runs out of steps may have up to 50 meV left. The size correction (after Kumagai and Oba) uses a static permittivity taken as 14 to 117 by axis. In our DFT code's perturbation theory with r²SCAN a polar vibration is too near zero in frequency to fix the permittivity, and that vibration is taken as real and very soft. Of three sites it is on the one that is lowest at a charge of 0, by 0.13 and 0.18 eV in PBEsol. Its other charges were started only there, and on another site its levels may differ.", "Where La has a partly filled d or f shell, its levels are less sure, since r²SCAN misplaces such a shell.", "An electron that might trap itself beside it wasn't sought. Only the nearest neighbours are listed, so longer bonds may be left out. In such a compound of Bi, HSE06's gap may be too wide as well as too narrow, and the levels' depths err with it. The edges' error also passes into the formation energies of charged states, and of those with a shallow or localised carrier.", "The remaining notes are on the crystal's structure and ground state.", "Without spin–orbit coupling, a wide gap in r²SCAN+rVV10 of an oxide of Bi is typically within about 10% of the measured edge of absorption.", "With spin–orbit coupling a gap in r²SCAN+rVV10 is usually too narrow, so it needn't be nearer the real one than the gap without."], "caution": "Some of these results are doubtful; see the notes after them.", "structure": {"cell": {"a": 11.324, "b": 16.244, "c": 5.475}, "sites": [["Bi", "4c", 0.1193, 0.25, 0], ["Bi", "4c", 0.379, 0.25, 0.4682], ["Bi", "8d", 0.1113, 0.0851, 0.4653], ["Se", "8d", 0.3599, 0.0852, 0.9533], ["O", "4a", 0, 0, 0.2499], ["O", "4c", 0.2045, 0.25, 0.3635], ["O", "8d", 0.0109, 0.1625, 0.1958], ["O", "8d", 0.2301, 0.0548, 0.0796], ["O", "8d", 0.3029, 0.1565, 0.7525], ["O", "8d", 0.4221, 0.1452, 0.1732]], "relaxed_in": "r²SCAN+rVV10", "starting_structure": "a measured one from the Crystallography Open Database"}, "values": {"host_band_gap_eV": 4.06, "stable_charges": null, "transition_levels": [{"charges": "+3/+2", "above_valence_band_eV": null, "below_conduction_band_eV": null}, {"charges": "+2/0", "above_valence_band_eV": null, "below_conduction_band_eV": null}], "formation_energy_with_fermi_level_at_valence_band_top_eV": {"+3": null, "+2": null, "0": -0.13}, "formation_energy_with_fermi_level_in_mid_gap_eV": -0.13, "growth_for_these_energies": {"favours_the_defect": "most", "chemical_potentials_from_elements_at_0_K_eV": {"La": -8.04, "Bi": -1.72}, "in_equilibrium_with": ["solid La₃Bi₅O₁₂ (structure by analogy)", "solid La₂(SeO₃)₃ from the Materials Project"]}, "unpaired_electrons": {"+3": null, "+2": 0, "0": 0}}, "ground_state": {"method": "r²SCAN+rVV10", "program": "our DFT code", "energy_above_hull_meV_per_atom": 0, "magnetic_order": "none"}, "notes_on_the_results": {"notes": ["Its formation energy is below zero at every Fermi level, so either the crystal takes up this defect in bulk, or a competing phase that would limit it isn't listed.", "Aligned by the mean electrostatic potential, HSE06's valence-band top lies 0.46 eV below r²SCAN+rVV10's, and its conduction-band bottom 0.30 eV above r²SCAN+rVV10's, whose gap is 3.30 eV with the supercell's settings. These values leave out spin–orbit coupling, which narrows the ground state's gap by 0.34 eV. Unless it is said below, a deep level stays put while those edges move, so its depth changes by that edge's shift.", "The formation energies and levels are from single points in our DFT code with r²SCAN+rVV10, at the same k-point, on the structures that VASP relaxed: the perfect cell's and the defect's at charges of +4, +3, +2 and 0, and also as the trapped hole distorts it. The elements' energies are our DFT code's too, as the chemical potentials are. The structures, the spins, the orbitals that decide which states count and the relaxation that follows a capture are VASP's. So are r²SCAN's own gap and band edges above.", "At a charge of 0, it has 8 O at 2.41 to 2.61 Å, where Bi had 6 O at 2.21 to 2.71 Å. At a charge of +3, with one unpaired electron and 84% of the atoms' spin on two O, it has 8 O at 2.43 to 2.59 Å, where Bi had 5 O at 2.21 to 2.55 Å, and lies 0.6 Å off the site.", "A state at a charge of +4 isn't counted, since this method can't put a further, loosely held hole on the same footing as the trapped first one.", "The closed shell at a charge of +2 came out unstable beside a stable open one, from whose structure it wasn't started. So a lower form or spin of it may have been missed, and its energy and levels aren't settled.", "These numbers aren't settled, and are only for information. With the Fermi level at the valence-band top, the formation energy came out at −0.93 eV at a charge of +2.", "With the Fermi level at the valence-band top, the formation energy is −0.47 eV at a charge of +1. By these runs that charge is never stable.", "O₂ is taken as no richer than at 1000 K and 1 bar, and all else is at 0 K. With the Fermi level near enough to the valence-band top its energy is below zero, so it would form until it had pushed the Fermi level back.", "With two or more holes, this defect may have a lower structure than the search found, since the atoms around it can then bond or move in more ways than were tried. So the values that this is likeliest to change aren't given, and the others are for the structures that were found.", "The remaining notes are on the crystal's structure and ground state.", "The ground state's band edges weren't searched for again with spin–orbit coupling, so its gap with that may be too wide."]}, "run_times": {"this_property": ["Our DFT code, r²SCAN single point, 2 runs (32 atoms): 33 s (24 k-points) and 1.7 min (96 k-points) on 4 vCPUs (Intel Xeon 6975P-C).", "Our DFT code, r²SCAN single point with band energies, 4 runs (32 atoms): from 38 s (24 k-points, bands at 15 k-points) to 1.9 min (24 k-points, bands at 50 k-points) on 4 vCPUs, summing to 4.9 min.", "Our DFT code, HSE06 single point with band energies (32 atoms, 12 k-points, bands at 3 k-points): 2.4 min on 16 vCPUs (AMD EPYC).", "Our DFT code, r²SCAN DFPT Γ-point phonons, permittivity and Born charges with their ground state (32 atoms, 24 k-points, further k-points of its own for the field's response): 2.2 min on 16 vCPUs (AMD EPYC).", "Our DFT code, r²SCAN DFPT Γ-point phonons with their ground state (32 atoms, 80 k-points): 7.8 min on 16 vCPUs (Intel Xeon).", "pydefect, finite-size charge corrections, 32 runs: 2 to 10 s each on 4 vCPUs (AMD EPYC), summing to 1.8 min.", "Our DFT code, r²SCAN+rVV10 single point, 6 runs (96 atoms, 1 k-point): from 45 s to 2.1 min on 4 vCPUs (Intel Xeon), summing to 9.2 min.", "Our DFT code, r²SCAN+rVV10 single point with band energies, 2 runs (32 atoms, 48 k-points): 57 s (bands at 4 k-points) and 3.1 min (bands at 13 k-points) on 4 vCPUs (Intel Xeon).", "Its runs, timed or not, include those on the perfect crystal, and any on an element, but not those behind its hull of competing phases."]}}